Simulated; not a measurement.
{"property": "hyperfine couplings of a paramagnetic defect, as ESR and ENDOR would see them", "host": "α-Al₂O₃", "formula": "Al2O3", "defect": "Ru on a site of Al", "symbol": "Ru_Al", "charge": 0, "spin_S": "1/2", "method": "Every coupling is calculated by DFT, and not measured, in the plane-wave PAW program VASP 6.6.1 (a patched build), with the tensors as in Szász, Hornos, Marsman and Gali (Phys. Rev. B 88, 075202). Each is under its method's name: the screened hybrid HSE06; DD-PBE0, an unscreened hybrid with a share of 1/ε∞ = 0.322 of exact exchange (with ε∞ from r²SCAN in our DFT code); the meta-GGA r²SCAN; or the GGA PBEsol. With less exact exchange a trapped carrier tends to spread further. The cell has 190 sites, on r²SCAN's lattice from our DFT code, with the Γ point alone, a cutoff of 400 eV and the PAW files Al_GW, O and Ru_sv_GW. The starting structure and the spin came from an earlier search over sites, shapes and spins, in r²SCAN and HSE06 in our DFT code. HSE06 relaxed it at that spin, aiming at forces under 0.05 eV/Å. Each method was then made self-consistent at that one structure and spin, from HSE06's orbitals. The contact term includes VASP's perturbative term for the core's polarisation at O and Ru, which VASP finds with a GGA's potential in every method. It leaves out the frozen core's polarisation at Al. The calculation is scalar-relativistic, with no spin–orbit coupling, and so has no g shift and no orbital term. It has no vibrations either. Nuclear spins, moments and abundances are from EasySpin's table, after Stone (IAEA INDC(NDS)-0658 and 0650).", "lab_check": "For transition-metal guests' own nuclei, the method missed its check against 28 measured couplings: HSE06's median error in a coupling's size was 39%, with 8 within 30%. DD-PBE0's was 39%, r²SCAN's 51% and PBEsol's 48%. Even the 16 d³ and d⁵ ions of V to Fe, which have little orbital moment, were all too small in size in HSE06, by 30 to 57%. The 5 d⁷ and d⁸ ions of Co, Ni and Cu, whose orbital term is left out, were all too large, by 15 to 216%. For nuclei other than transition-metal guests' own, the method passed its check against 73 measured couplings of 45 centres: HSE06's median error in a coupling's size was 7%, with 65 within 30%. DD-PBE0's was 7%, r²SCAN's 10% and PBEsol's 19%. HSE06's median error in 16 measured quadrupole couplings' sizes was 8%, and 58 of 71 centres had the point group of their source's model. Signs weren't checked, and many of the measured values were read from abstracts or from others' tables. Another 8 measured centres have no finished calculation.", "known_error": "In tests in HSE06 on a few centres, the largest coupling of the atom with the most spin changed by up to 7% in a cell twice as large (5 centres, in SiC, AlN, Si₃N₄ and HfO₂), by up to 3% with a higher cutoff and finer grids (9 centres), and by under 1% when relaxed further (10). In the first two of those tests, weaker couplings changed by up to 11% and 6%. All of those were at the Γ point. For five more centres in smaller cells of InGaZnO₄, In₂O₃ and ZnO, three of them at a mean-value point, the higher cutoff and finer grids changed none by over 4%. In narrower gaps the spin reaches further, and the errors are larger: for Se⁺ in Si, in PBEsol, 512 sites on a mesh changed the nearest Si's coupling by about 20%, and a weaker one by over a factor of two. Each PAW file was tested on a few small radicals or free ions, against all-electron X2C in PySCF in the same functional, with the coupling's operator by our own code. Each isotope below has VASP's error in a for the worst test with s-like spin, and for the worst with pure p or d spin, whose a comes from polarisation alone, where there was such a test. Those errors are percentages of the all-electron HSE06 value, and a positive one lies on the side away from zero. With p or d spin, much of r²SCAN's and PBEsol's difference from HSE06 in a is this error in the core's treatment, so b and the atoms' spins compare the functionals more fairly. The field gradients weren't tested in that way. Quadrupole couplings of B, Zn, Ga, Ge and In may be somewhat off. Searching 47 defects again, with three times the random moves, found a state that was over 0.1 eV lower at 5 of their 154 stable charges (3%), all in oxides.", "definitions": "Couplings are for H = S·A·I, with the state's whole spin S, and include the sign of the isotope's magnetic moment. The isotropic part a is the contact term. The axial part b is half of the dipolar principal value of largest size, so an axial tensor has a + 2b along its axis and a − b across it. At g = 2, 28.0 MHz splits a line by 1 mT. Vzz is the electric field gradient's principal value of largest size, and η is |Vxx − Vyy|/|Vzz|. In the methods other than HSE06, b and Vzz are from the principal values whose axes lie nearest to HSE06's. An atom's spin is the net spin, in electrons, of all the space that is nearer to it than to any other atom, so a vacancy's is shared among its neighbours. The parts by angular momentum are those within its PAW sphere, which misses much of a diffuse orbital and can take in some of a neighbour's. Places are in Å from the defect's middle. They and the axes are in the Cartesian frame of the primitive cell below. A small v is a vacancy.", "notes": ["Spin lies in the d shell of Ru. Except in high-spin d⁵ and octahedral d³, the missing orbital term can change its couplings by up to a factor of three, or even their sign.", "The quadrupole coupling of Al may be somewhat too small, through its PAW file.", "The quadrupole coupling of Ru may be somewhat off, through its PAW file."], "structure_in_HSE06": {"in_words": "One Ru lies on a 6-fold site of Al, with 6 O at 2.00 to 2.03 Å.", "atoms_as_element_x_y_z_spin": ["Ru 0.00 0.00 0.00 0.83", "O -0.99 -1.48 0.93 0.03", "O 1.77 -0.11 0.93 0.03", "O -0.79 1.59 0.93 0.03", "O 0.74 1.32 -1.35 0.02", "O -1.52 -0.02 -1.35 0.02", "O 0.78 -1.30 -1.35 0.02"]}, "spin_on_all_atoms_by_element": {"HSE06": {"Al": 0.01, "O": 0.16, "Ru": 0.83}, "DD-PBE0": {"Al": 0.01, "O": 0.15, "Ru": 0.84}, "r²SCAN": {"Al": 0.01, "O": 0.18, "Ru": 0.81}, "PBEsol": {"Al": 0.02, "O": 0.21, "Ru": 0.77}}, "isotopes": {"¹⁰¹Ru": {"I": "5/2", "γ/2π_MHz/T": -2.195, "Q_barn": 0.46, "natural_abundance_percent": 17.06, "tests_on_radicals": {"with pure d spin": {"all_electron_a_in_HSE06_MHz": 149, "VASP's_error_percent": {"HSE06": 1, "r²SCAN": 4, "PBEsol": 0}}}}, "¹⁷O": {"I": "5/2", "γ/2π_MHz/T": -5.774, "Q_barn": -0.0256, "natural_abundance_percent": 0.038, "tests_on_radicals": {"with s-like spin": {"all_electron_a_in_HSE06_MHz": -275, "VASP's_error_percent": {"HSE06": 3, "r²SCAN": 15, "PBEsol": 6}}, "with pure p spin": {"all_electron_a_in_HSE06_MHz": -58.8, "VASP's_error_percent": {"HSE06": 5, "r²SCAN": 69, "PBEsol": 19}}, "VASP's_error_in_b_in_HSE06_percent": 2}}, "²⁷Al": {"I": "5/2", "γ/2π_MHz/T": 11.103, "Q_barn": 0.1466, "natural_abundance_percent": 100.0, "tests_on_radicals": {"with s-like spin": {"all_electron_a_in_HSE06_MHz": 640, "VASP's_error_percent": {"HSE06": -1, "r²SCAN": -5, "PBEsol": 0}}, "with pure p spin": {"all_electron_a_in_HSE06_MHz": -118, "VASP's_error_percent": {"HSE06": 4, "r²SCAN": 11, "PBEsol": -4}}, "VASP's_error_in_b_in_HSE06_percent": 0}}}, "about_the_shells": "No symmetry was imposed on the runs. The approximate point group has those of the crystal's operations that keep the nearby atoms within 0.07 Å (0.2 Å in a flexible network, if its bonds match), and the main spins and their couplings within 15%, in HSE06 or on a mesh if one was run. Spins and tensors are averaged over it, since the supercell and its k-point often have less symmetry than the defect. Where they split like nuclei by more than that, the group found is too low. A shell is the nuclei of one element that lie about as far from the defect's middle and whose principal values match within about 5% of the largest, by symmetry or by chance. Its values are their mean, and its place, neighbours and axis are those of one of them. Only the defect's own atoms, those with the most spin and the most strongly coupled are given, and none that lies nearly as close to the defect's image in the next cell. The values are for one frozen structure, whose spin can be gathered on fewer atoms than ESR finds. A real centre that hops or tunnels between like distortions shows their average, and one on another of the host's sites may differ.", "approximate_point_group": "C3", "shells": [{"nucleus": "¹⁰¹Ru", "count": 1, "role": "the defect's own and the one with the most spin in HSE06", "place_Å": "0.00 0.00 0.00", "neighbours": "6 O at 2.00 to 2.03 Å", "spin_on_each_atom": {"HSE06": 0.834, "DD-PBE0": 0.845, "r²SCAN": 0.811, "PBEsol": 0.772}, "spin_in_its_sphere_in_HSE06": {"s": 0.004, "p": 0.005, "d": 0.795, "f": 0.001}, "isotropic_a_MHz": {"HSE06": 75.4, "DD-PBE0": 84.8, "r²SCAN": 88.4, "PBEsol": 47.9}, "core's_part_of_a_in_HSE06_MHz": 21.4, "axial_b_MHz": {"HSE06": -34.4, "DD-PBE0": -34.2, "r²SCAN": -29.2, "PBEsol": -35.4}, "principal_values_in_HSE06_MHz": [110, 110, 6.48], "axis_of_b_in_HSE06": "0.00 0.00 1.00", "quadrupole_coupling_eQVzz/h_MHz": {"HSE06": 214, "DD-PBE0": 214, "r²SCAN": 203, "PBEsol": 213}, "η_in_HSE06": 0.0}, {"nucleus": "¹⁷O", "count": 3, "place_Å": "-0.79 1.59 0.93", "from_the_nearest_atom_with_the_most_spin_Å": 2.01, "neighbours": "3 Al at 1.82 to 1.96 Å and 1 Ru at 2.01 Å", "spin_on_each_atom": {"HSE06": 0.028, "DD-PBE0": 0.026, "r²SCAN": 0.032, "PBEsol": 0.037}, "spin_in_its_sphere_in_HSE06": {"p": 0.014}, "isotropic_a_MHz": {"HSE06": -2.88, "DD-PBE0": -2.93, "r²SCAN": -6.28, "PBEsol": -2.16}, "core's_part_of_a_in_HSE06_MHz": 2.57, "axial_b_MHz": {"HSE06": -5.16, "DD-PBE0": -4.97, "r²SCAN": -5.62, "PBEsol": -6.02}, "principal_values_in_HSE06_MHz": [-13.2, 3.21, 1.35], "axis_of_b_in_HSE06": "0.09 -0.09 0.99", "quadrupole_coupling_eQVzz/h_MHz": {"HSE06": -3.0, "DD-PBE0": -2.97, "r²SCAN": -2.95, "PBEsol": -2.97}, "η_in_HSE06": 0.87}, {"nucleus": "¹⁷O", "count": 3, "place_Å": "-1.52 -0.02 -1.35", "from_the_nearest_atom_with_the_most_spin_Å": 2.03, "neighbours": "3 Al at 1.85 to 2.02 Å and 1 Ru at 2.03 Å", "spin_on_each_atom": {"HSE06": 0.02, "DD-PBE0": 0.019, "r²SCAN": 0.022, "PBEsol": 0.026}, "spin_in_its_sphere_in_HSE06": {"p": 0.01}, "isotropic_a_MHz": {"HSE06": -0.77, "DD-PBE0": -0.61, "r²SCAN": -2.27, "PBEsol": -1.09}, "core's_part_of_a_in_HSE06_MHz": 1.79, "axial_b_MHz": {"HSE06": -4.0, "DD-PBE0": -3.91, "r²SCAN": -4.12, "PBEsol": -4.36}, "principal_values_in_HSE06_MHz": [-8.78, 3.92, 2.55], "axis_of_b_in_HSE06": "0.88 -0.07 -0.47", "quadrupole_coupling_eQVzz/h_MHz": {"HSE06": 2.96, "DD-PBE0": 2.95, "r²SCAN": 2.83, "PBEsol": 2.86}, "η_in_HSE06": 0.63}, {"nucleus": "²⁷Al", "count": 3, "place_Å": "-0.01 2.77 -0.43", "from_the_nearest_atom_with_the_most_spin_Å": 2.81, "neighbours": "6 O at 1.85 to 1.97 Å", "spin_on_each_atom": {"HSE06": 0.001, "DD-PBE0": 0.001, "r²SCAN": 0.001, "PBEsol": 0.002}, "isotropic_a_MHz": {"HSE06": 4.95, "DD-PBE0": 4.52, "r²SCAN": 5.41, "PBEsol": 7.13}, "axial_b_MHz": {"HSE06": 0.79, "DD-PBE0": 0.79, "r²SCAN": 0.79, "PBEsol": 0.82}, "principal_values_in_HSE06_MHz": [6.54, 4.21, 4.1], "axis_of_b_in_HSE06": "-0.02 0.99 -0.15", "quadrupole_coupling_eQVzz/h_MHz": {"HSE06": -1.65, "DD-PBE0": -1.67, "r²SCAN": -1.57, "PBEsol": -1.59}, "η_in_HSE06": 0.6}, {"nucleus": "²⁷Al", "count": 3, "place_Å": "-0.01 2.76 2.22", "from_the_nearest_atom_with_the_most_spin_Å": 3.54, "neighbours": "6 O at 1.85 to 1.99 Å", "spin_on_each_atom": {"HSE06": 0.001, "DD-PBE0": 0.001, "r²SCAN": 0.002, "PBEsol": 0.002}, "spin_in_its_sphere_in_HSE06": {"p": 0.001}, "isotropic_a_MHz": {"HSE06": 2.86, "DD-PBE0": 2.7, "r²SCAN": 3.39, "PBEsol": 3.69}, "axial_b_MHz": {"HSE06": 0.68, "DD-PBE0": 0.67, "r²SCAN": 0.72, "PBEsol": 0.74}, "principal_values_in_HSE06_MHz": [4.22, 2.24, 2.13], "axis_of_b_in_HSE06": "0.19 0.80 0.57", "quadrupole_coupling_eQVzz/h_MHz": {"HSE06": -3.21, "DD-PBE0": -3.24, "r²SCAN": -3.09, "PBEsol": -3.11}, "η_in_HSE06": 0.72}, {"nucleus": "²⁷Al", "count": 1, "place_Å": "0.00 0.00 -2.67", "from_the_nearest_atom_with_the_most_spin_Å": 2.67, "neighbours": "6 O at 1.84 to 2.02 Å", "spin_on_each_atom": {"HSE06": 0.002, "DD-PBE0": 0.001, "r²SCAN": 0.002, "PBEsol": 0.004}, "spin_in_its_sphere_in_HSE06": {"p": -0.001}, "isotropic_a_MHz": {"HSE06": 1.76, "DD-PBE0": 1.05, "r²SCAN": 2.29, "PBEsol": 6.05}, "axial_b_MHz": {"HSE06": 0.89, "DD-PBE0": 0.86, "r²SCAN": 0.86, "PBEsol": 1.04}, "principal_values_in_HSE06_MHz": [3.53, 0.87, 0.87], "axis_of_b_in_HSE06": "0.00 0.00 1.00", "quadrupole_coupling_eQVzz/h_MHz": {"HSE06": 4.12, "DD-PBE0": 4.15, "r²SCAN": 3.96, "PBEsol": 4.04}, "η_in_HSE06": 0.0}, {"nucleus": "¹⁷O", "count": 3, "place_Å": "-0.93 1.38 -3.47", "from_the_nearest_atom_with_the_most_spin_Å": 3.84, "neighbours": "4 Al at 1.84 to 1.98 Å", "spin_on_each_atom": {"HSE06": 0.001, "DD-PBE0": 0.001, "r²SCAN": 0.002, "PBEsol": 0.002}, "spin_in_its_sphere_in_HSE06": {"p": 0.001}, "isotropic_a_MHz": {"HSE06": -1.24, "DD-PBE0": -1.19, "r²SCAN": -1.45, "PBEsol": -1.49}, "core's_part_of_a_in_HSE06_MHz": 0.16, "axial_b_MHz": {"HSE06": -0.41, "DD-PBE0": -0.39, "r²SCAN": -0.45, "PBEsol": -0.51}, "principal_values_in_HSE06_MHz": [-2.05, -0.84, -0.81], "axis_of_b_in_HSE06": "0.26 -0.40 0.88", "quadrupole_coupling_eQVzz/h_MHz": {"HSE06": 2.29, "DD-PBE0": 2.29, "r²SCAN": 2.18, "PBEsol": 2.14}, "η_in_HSE06": 0.42}, {"nucleus": "¹⁷O", "count": 3, "place_Å": "-1.66 2.65 3.07", "from_the_nearest_atom_with_the_most_spin_Å": 4.38, "neighbours": "4 Al at 1.84 to 1.99 Å", "spin_on_each_atom": {"HSE06": 0.001, "DD-PBE0": 0.001, "r²SCAN": 0.002, "PBEsol": 0.002}, "spin_in_its_sphere_in_HSE06": {"p": 0.001}, "isotropic_a_MHz": {"HSE06": -1.31, "DD-PBE0": -1.25, "r²SCAN": -1.68, "PBEsol": -1.59}, "core's_part_of_a_in_HSE06_MHz": 0.16, "axial_b_MHz": {"HSE06": -0.36, "DD-PBE0": -0.34, "r²SCAN": -0.43, "PBEsol": -0.47}, "principal_values_in_HSE06_MHz": [-2.02, -0.95, -0.94], "axis_of_b_in_HSE06": "-0.43 0.57 0.70", "quadrupole_coupling_eQVzz/h_MHz": {"HSE06": 2.25, "DD-PBE0": 2.25, "r²SCAN": 2.14, "PBEsol": 2.11}, "η_in_HSE06": 0.32}], "agreement_between_methods": {"about": "Each is against HSE06. The overlap is 1 − Σ|s − s′|/Σ(|s| + |s′|) over all atoms, and is 1 where their spins are the same. The counts and the mean are over the shells above that have a principal value of 5 MHz or more in HSE06, and the mean is of the changes' sizes, in the principal value whose axis lies nearest to that of HSE06's largest.", "DD-PBE0": {"overlap_of_the_atoms'_spins": 0.99, "shells_with_the_same_sign_of_a": "4 of 4", "same_strongest_shell": true, "mean_change_in_the_largest_principal_value_percent": 5}, "r²SCAN": {"overlap_of_the_atoms'_spins": 0.98, "shells_with_the_same_sign_of_a": "4 of 4", "same_strongest_shell": true, "mean_change_in_the_largest_principal_value_percent": 17}, "PBEsol": {"overlap_of_the_atoms'_spins": 0.94, "shells_with_the_same_sign_of_a": "4 of 4", "same_strongest_shell": true, "mean_change_in_the_largest_principal_value_percent": 19}}, "host_crystal": {"space_group": "R-3c", "primitive_cell_Å": ["-4.7596 0.0000 0.0000", "2.3798 -4.1219 0.0000", "-2.3798 1.3740 4.3321"], "supercell_matrix": [[-2, -3, -1], [0, 2, -1], [3, 0, -1]], "nearest_image_Å": 12.7}, "run_times": ["a rough start in PBEsol or PBEsol+U, an HSE06 relaxation, and the couplings in HSE06 and then in the three other methods, in VASP (190 atoms): 5,993 s on 16 vCPUs (AMD EPYC)."]}